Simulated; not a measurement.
{"formula": "Sb2S3", "space_group": "Pnma", "property": "the optical frequencies, with the atoms that move in each", "method": {"name": "lattice dynamics at Γ, starting from the crystal as relaxed in MS2", "program": "VASP 6.6.1", "run_in": "MS2", "as_run": ["VASP calculated the vibrations at Γ from displacements in MS2, for the relaxed crystal."], "in_general": "The harmonic frequencies at the zone centre of the primitive cell are calculated in the ground state's own method and magnetic order, for a metal or an insulator. They leave out the longitudinal shift, anharmonicity and the rest of the zone, so they can't show that a crystal is stable. Against 15 or more crystals' measurements, r²SCAN's and HSE06's highest frequency was typically 2 or 3% off, more if soft. Our DFT code gives the force constants, or VASP the forces on displaced atoms, from which our own scripts take them. The scripts impose the crystal's symmetry and the acoustic sum rule, and find the modes."}, "notes": ["VASP calculated the vibrations at Γ from displacements in MS2, for the relaxed crystal."], "values": {"lowest_optical_vibration_at_Γ_in_cm⁻¹": 22, "highest_vibration_at_Γ_without_the_longitudinal_shift_in_cm⁻¹": 342}, "structure": {"cell": {"a": 11.692, "b": 3.835, "c": 11.209}, "sites": [["Sb", "4c", 0.0306, 0.25, 0.173], ["Sb", "4c", 0.3537, 0.25, 0.9663], ["S", "4c", 0.0467, 0.25, 0.6236], ["S", "4c", 0.2028, 0.25, 0.3101], ["S", "4c", 0.375, 0.25, 0.5593]], "relaxed_in": "MS2", "starting_structure": "a measured one from the Crystallography Open Database"}, "notes_on_the_results": {"notes": ["Optical vibrations at Γ in cm⁻¹, each with the element that has the largest share of its kinetic energy: 22 (82% Sb), 31 (72% Sb), 38 (74% Sb), 39 (97% Sb), 40 (97% Sb), 42 (84% Sb), 48 (86% Sb), 48 (91% Sb), 52 (89% Sb), 58 (70% Sb), 61 (88% Sb), 62 (89% Sb), 65 (75% Sb), 70 (82% Sb), 78 (65% Sb), 85 (79% Sb), 87 (62% Sb), 103 (83% Sb), 113 (82% Sb), 116 (73% S), 118 (86% Sb), 122 (81% Sb), 123 (59% S), 125 (82% S), 127 (68% S), 150 (95% S), 154 (93% S), 185 (99% S), 187 (96% S), 190 (99% S), 190 (97% S), 199 (93% S), 202 (94% S), 205 (99% S), 206 (86% S), 207 (100% S), 207 (87% S), 222 (89% S), 224 (89% S), 230 (93% S), 231 (93% S), 247 (82% S), 248 (82% S), 255 (85% S), 256 (86% S), 265 (85% S), 270 (87% S), 279 (83% S), 294 (81% S), 298 (91% S), 301 (86% S), 309 (89% S), 311 (83% S), 312 (85% S), 313 (84% S), 330 (79% S), 342 (79% S). In a polar crystal these are the transverse frequencies.", "Each element's frequency in cm⁻¹, if one of its atoms moved in every primitive cell, all in step, with the other atoms held, as a root mean square over sites and directions: Sb 123 and S 224. That leaves out the forces between an atom and its own copies, the nearest 3.8 Å away, so an atom that moved alone could be far faster. The root mean square of all the frequencies at Γ, with the three acoustic ones as zero, is 190 cm⁻¹."]}, "run_times": {"this_calculation": ["VASP, MS2 forces in one displaced cell for Γ phonons, 20 runs (20 atoms, 32 k-points): 3.5 to 12 min each on 16 vCPUs, summing to 2.4 h."]}}